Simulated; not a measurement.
{"formula": "SrGaAlSe4", "space_group": "P4/nbm", "property": "vacancy", "of": {"defect": "Sr vacancy", "charge": 0}, "method": {"name": "r²SCAN+rVV10 supercell, relaxed in a fixed cell", "program": "dft", "known_error": "In 25 pure metals the vacancy's energy was 0.3 eV from the measured one on average and up to 1.1 eV off, and five vacancies other than O's in compounds with a gap were 0.2 to 1.1 eV too low; no alloy or metallic compound was checked, and of magnetic compounds only two oxides, whose O vacancies were 0.3 and 0.9 eV too high."}, "notes": ["It is in a supercell of 84 atoms that repeats every 10.9 Å.", "In the compound the chemical potential of Sr is at most its element's, and wherever it is lower, the vacancy costs less by as much.", "Only the neutral defect was calculated, though in a crystal with a gap a charged one may cost less.", "The remaining notes are on the crystal's structure and ground state.", "The gap in r²SCAN+rVV10 is typically 20 to 30% too narrow, by our tests."], "caution": "Some of these results are doubtful; see the notes after them.", "structure": {"origin_choice": 2, "cell": {"a": 7.733, "c": 6.201}, "sites": [["Sr", "2a", 0.25, 0.25, 0], ["Ga", "2d", 0.75, 0.25, 0.5], ["Al", "2c", 0.75, 0.25, 0], ["Se", "8m", 0.0814, 0.9186, 0.2468]], "relaxed_in": "r²SCAN+rVV10", "starting_structure": "a calculated one, made by putting other elements into a structure from the Materials Project or the Crystallography Open Database and relaxing it with the learned potential PET-OMat"}, "values": {"formation_energy_with_its_atom_put_in_its_element_eV": 7.67, "element_as": "fcc Sr (space group Fm-3m, ferromagnetic in r²SCAN+rVV10, unlike the real metal; the moments lower that metal by about 8 meV per Sr atom)", "change_of_net_moment_muB": 0.0}, "ground_state": {"method": "r²SCAN+rVV10", "program": "dft", "energy_above_hull_meV_per_atom": 8, "magnetic_order": "none"}, "notes_on_the_results": {"notes": ["With no atom moved, it would take 7.74 eV in a run without spin, and perhaps far less with spin.", "Relaxing moves the nearest atoms: 8 Se by between 0.94 Å inwards and 0.32 Å outwards; 4 Al by 0.08 to 0.22 Å inwards. That counts only the distance from the site, and the whole move is up to 1.65 Å. The distances that shorten by 0.4 Å or more, to under 3.6 Å, are 1 Se–Se from 4.07 to 2.45 Å, 1 Ga–Se from 3.95 to 3.49 Å and 1 Al–Se from 3.93 to 3.49 Å.", "The crystal's gap in r²SCAN+rVV10 is 2.26 eV, and the vacancy leaves 2.0 empty states in it, about 1.4 eV above the valence band.", "One Sr lies 9.9 Å away, about as far as the supercell reaches, yet its bond to one Se, which is 7.1 Å from the defect, goes from 3.26 to 3.44 Å. So the distortion may be that of the defect and its copies together, and a lone one's may differ. A learned potential (PET-OMat) gave DFT its first guess, and found no other low minimum by pushing the atoms around this vacancy. Three further starting structures for DFT had a new bond between two of the vacancy's anions. One of those gave the lowest form. Also relaxed: the same site from its first guess, 0.04 eV higher (its largest move is Al's 0.09 Å); the same site from a starting structure with bonded anions, 0.11 eV higher (its largest move is Ga's 1.07 Å, its shortest new contact is Se–Se at 2.41 Å and its highest filled level lies about 0.3 eV above the valence band); the same site from a starting structure with bonded anions, 0.72 eV higher (its largest move is Se's 0.77 Å and its shortest new contact is Se–Se at 2.50 Å)."]}, "run_times": {"this_property": ["The learned potential PET-OMat, relaxations of a supercell with a vacancy (83 atoms, 1 defect position): 39 s on 16 vCPUs (AMD EPYC).", "r²SCAN+rVV10 relaxation in a fixed cell, 5 runs (4 k-points): from 30 s (83 atoms, 4 steps) to 84 s (83 atoms, 10 steps) on 16 vCPUs (AMD EPYC), summing to 5.1 min.", "r²SCAN+rVV10 single point, 12 runs (83 atoms): from 13 s (4 k-points) to 73 s (4 k-points, spin-polarised) on 16 vCPUs (AMD EPYC), summing to 9.5 min.", "r²SCAN+rVV10 single point, 2 runs (14 atoms): 10 s (24 k-points) and 15 s (48 k-points) on 4 vCPUs (AMD EPYC).", "Together these used 4.1 vCPU-hours.", "Its runs, timed or not, include those on the perfect crystal, but not any shared ones behind its element's energy."]}}